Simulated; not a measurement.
{"formula": "Ge3Te2Se", "space_group": "P3m1", "property": "surface energy and band edges", "of": {"face": "(0 0 0 1)", "terminations": ["Ge, with Te at 1.50 Å, Ge at 3.67 Å and Te at 5.17 Å beneath it as cut", "Se, with Ge at 1.25 Å beneath it as cut"]}, "method": {"name": "r²SCAN+rVV10 on a slab", "program": "dft"}, "notes": ["The cut breaks 20.7 Ge–Se (3.11 Å) bonds per nm², for the two new faces together.", "The slab's two sides differ, so its energy and stress are their means, and any pair of numbers is in the order of the terminations.", "The slab is bare and stoichiometric. A learned potential (PET-OMat) chose its cut.", "The values leave out spin–orbit coupling.", "The remaining notes are on the crystal's structure and ground state.", "Without spin–orbit coupling, a narrow gap in r²SCAN+rVV10 of a compound of Sb, Te, Hg or Tl can be too wide as well as too narrow.", "With spin–orbit coupling a gap in r²SCAN+rVV10 is usually too narrow, so it needn't be nearer the real one than the gap without."], "caution": "Some of these results are doubtful; see the notes after them.", "structure": {"cell": {"a": 4.093, "c": 10.596}, "sites": [["Ge", "1a", 0, 0, 0], ["Ge", "1b", "1/3", "2/3", 0.309], ["Ge", "1c", "2/3", "1/3", 0.6558], ["Te", "1a", 0, 0, 0.4506], ["Te", "1b", "1/3", "2/3", 0.797], ["Se", "1c", "2/3", "1/3", 0.1179]], "relaxed_in": "r²SCAN+rVV10", "starting_structure": "a calculated one from the Open Quantum Materials Database", "slab": {"atoms": 12, "thickness_A": 21.2, "surface_cell": {"a": 4.09, "b": 4.09, "gamma": 120.0}}}, "values": {"mean_surface_energy_J_per_m2": null, "ionisation_energy_eV": null, "electron_affinity_eV": null}, "ground_state": {"method": "r²SCAN+rVV10", "program": "dft", "energy_above_hull_meV_per_atom": 45, "magnetic_order": "none"}, "notes_on_the_results": {"notes": ["As cut, the slab seems to have an electric field inside, from a polar cut or from charge that passes between its sides, and it wasn't relaxed. Another termination of this face needn't have one. Such a field tilts a slab's levels, and makes its energy depend on its thickness. So its figures are unreliable, and none is given as a value.", "The remaining notes are on the crystal's structure and ground state.", "Learned potentials relaxed some other structures of this formula and put them higher, and DFT didn't calculate them, so one may still be lower."], "on_the_method": {"known_error": "None applies, since it gives no value."}}, "run_times": {"this_property": ["The learned potential PET-OMat, first guess at the structure, which DFT may not use (6 atoms): 9 s on 4 vCPUs (AMD EPYC).", "The learned potential PET-OMat, screening and relaxations of candidate slabs, 6 runs (at most 128 atoms): from 28 s (1 face) to 2.9 min (13 faces) on 16 vCPUs, summing to 7.4 min.", "r²SCAN+rVV10 single point, 38 runs: from 12 s (12 atoms, 196 k-points, cell with vacuum) to 7.1 min (84 atoms, 35 k-points, cell with vacuum) on 16 vCPUs, summing to 71 min.", "r²SCAN+rVV10 single point, 8 runs: from 11 s (6 atoms, 196 k-points) to 57 s (12 atoms, 140 k-points) on 4 vCPUs (AMD EPYC), summing to 3.9 min.", "r²SCAN+rVV10 relaxation in a fixed cell, 6 runs (cell with vacuum): from 44 s (24 atoms, 18 k-points, 6 steps) to 2.7 min (72 atoms, 9 k-points, 7 steps) on 16 vCPUs (AMD EPYC), summing to 10 min.", "r²SCAN+rVV10 single point with band energies, 3 runs (cell with vacuum): from 78 s (36 atoms, 21 k-points, bands at 21 k-points) to 3.5 min (72 atoms, 12 k-points, bands at 14 k-points) on 16 vCPUs (AMD EPYC), summing to 8.0 min.", "r²SCAN+rVV10 single point with band energies (6 atoms, 144 k-points, bands at 1 k-point): 10 s on 4 vCPUs (AMD EPYC).", "HSE06 single point with band energies (6 atoms, 144 k-points, bands at 7 k-points): 41 s on 16 vCPUs (AMD EPYC).", "HSE06 single point (24 atoms, 8 k-points, cell with vacuum): 12 min on 16 vCPUs (AMD EPYC).", "HSE06 single point, 2 runs (48 atoms, 4 k-points, cell with vacuum): 2.1 to 2.2 min each on 16 vCPUs (AMD EPYC).", "Together these used 31 vCPU-hours.", "These runs were for 12 cuts of its faces together."]}}